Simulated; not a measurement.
{"formula": "TiFe6P4", "space_group": "P-6m2", "property": "electric field gradients and quadrupole couplings", "method": {"name": "r²SCAN", "program": "dft", "known_error": "In our tests on 74 crystals, none a known magnet or with a U, 83 quadrupole couplings lay typically 10% from the measured ones, but small ones can be far off, and in four salts with nearly degenerate d orbitals Fe's Mössbauer splittings were mostly 1.6 to 3 times too large."}, "notes": ["The gradients are for atoms at rest. Vzz is the tensor's principal value of largest size. A coupling is the size of eQVzz/h, for the isotope's tabulated quadrupole moment Q (Stone, IAEA, INDC(NDS)-0833, 2021). A site's number counts its element's sites in the structure's order.", "The gradients are those of the magnetic state, whose order, uneven filling of the orbitals or slight distortion can give a site a gradient or an asymmetry that the structure's symmetry forbids. Where it makes a site's atoms differ, the largest is given. An NQR line leaves out the hyperfine field of that order, which would split it.", "The remaining notes are on the crystal's structure and ground state.", "r²SCAN puts the magnetic metals Cr, Fe and Co too low in energy beside many of their compounds, so one that has been made can seem unstable, most of all where that element is among its competing phases.", "r²SCAN can give a metal moments that are too large, or that the real one lacks, and can choose the wrong order."], "caution": "Some of these results are doubtful; see the notes after them.", "structure": {"cell": {"a": 6.518, "c": 3.476}, "sites": [["Ti", "1a", 0, 0, 0], ["Fe", "3j", 0.5408, 0.4592, 0], ["Fe", "3k", 0.2011, 0.7989, 0.5], ["P", "1c", "1/3", "2/3", 0], ["P", "3k", 0.8213, 0.1787, 0.5]], "relaxed_in": "r²SCAN", "starting_structure": "a guess, made by putting other elements into another crystal's structure, and relaxing or resizing it with learned potentials"}, "values": {"sites": {"Ti": {"Vzz_1e21_V_per_m2": -0.93, "asymmetry": 0.0, "Vzz_axis": "along c", "isotope": "49Ti", "quadrupole_coupling_size_MHz": 5.55, "highest_NQR_line_MHz": 1.19}, "Fe1": {"Vzz_1e21_V_per_m2": 6.48, "asymmetry": 0.85}, "Fe2": {"Vzz_1e21_V_per_m2": 1.87, "asymmetry": 0.16}, "P1": {"Vzz_1e21_V_per_m2": -1.45, "asymmetry": 0.0}, "P2": {"Vzz_1e21_V_per_m2": -3.55, "asymmetry": 0.57}}}, "ground_state": {"method": "r²SCAN", "program": "dft", "energy_above_hull_meV_per_atom": 56, "magnetic_order": "antiferromagnetic"}, "notes_on_the_results": {"notes": ["At Fe1, Fe2, P1 and P2, a coarser mesh of k-points may change the gradient by up to a quarter, or by 0.04 × 10²¹ V/m² where it is small.", "Where the asymmetry is near 1, Vzz's sign and axis say little.", "The remaining notes are on the crystal's structure and ground state.", "In its magnetic order, a distortion shifts atoms by up to 0.04 Å, which is averaged out in the structure that is given."]}, "run_times": {"this_property": ["r²SCAN single point with electric field gradients, 2 runs (22 atoms, spin-polarised): 60 s (448 k-points) and 2.4 min (900 k-points) on 16 vCPUs (AMD EPYC)."]}}